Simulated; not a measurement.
{"formula": "RbTl2Br3", "space_group": "Immm", "property": "effective masses", "method": {"name": "r²SCAN+rVV10 without spin–orbit coupling or phonons, as the bare bands' conductivity masses, averaged over each edge's carriers at 300 K", "program": "The DFT code and BoltzTraP2 26.3.1", "known_error": "Without spin–orbit coupling, masses in compounds of Tl, Pb, Bi, Po or At can be far off, and in our tests on two lead chalcogenides were about four times the measured ones or more."}, "notes": ["A carrier's mass is the harmonic mean over directions.", "The distance to the next band is the least at one k-point, among the states within 0.1 eV of the edge.", "Spin–orbit coupling on its heavy atoms can change the masses markedly.", "Coordinates of k are in the reciprocal axes of the conventional cell.", "The remaining notes are on the crystal's structure and ground state.", "Without spin–orbit coupling, the gap in r²SCAN+rVV10 of a halide of Tl or Pb is typically about 10% too narrow.", "With spin–orbit coupling a gap in r²SCAN+rVV10 is usually too narrow, so it needn't be nearer the real one than the gap without."], "values": {"electron_mass_mₑ": 0.67, "electron_masses_by_direction_mₑ": {"along b": 0.45, "along a": 0.46, "along c": 11}, "electron_density_of_states_mass_mₑ": 1.6, "effective_density_of_conduction_states_at_300_K_per_cm3": 5.1e+19, "conduction_bottom_at": "near k = (0, 0.51, 0)", "distance_to_the_next_conduction_band_eV": 0.35, "hole_mass_mₑ": 0.89, "hole_masses_by_direction_mₑ": {"along b": 0.41, "along a": 1.6, "along c": 3.3}, "hole_density_of_states_mass_mₑ": 2.5, "effective_density_of_valence_states_at_300_K_per_cm3": 1e+20, "valence_top_at": "zone-boundary point k = (0.5, 0.5, 0.5)", "distance_to_the_next_valence_band_eV": 0.33}, "structure": {"cell": {"a": 4.723, "b": 6.674, "c": 14.18}, "sites": [["Rb", "2a", 0, 0, 0], ["Tl", "4i", 0, 0, 0.3341], ["Br", "2d", 0.5, 0, 0.5], ["Br", "4j", 0.5, 0, 0.1713]], "relaxed_in": "r²SCAN+rVV10", "starting_structure": "a calculated one from the Alexandria database"}, "ground_state": {"method": "r²SCAN+rVV10", "program": "dft", "energy_above_hull_meV_per_atom": 25, "magnetic_order": "none"}, "notes_on_the_results": {"notes": ["The valence band comes within 0.02 eV of its top at a point near k = (0, 0.51, 0) too."]}, "run_times": {"this_property": ["r²SCAN+rVV10 single point with band energies (6 atoms, 48 k-points, bands at 48 k-points): 10 s on 4 vCPUs (Intel Xeon).", "r²SCAN+rVV10 single point with band energies, 5 runs (6 atoms, 48 k-points): from 6 s (bands at 255 k-points) to 12 s (bands at 320 k-points) on 16 vCPUs (Intel Xeon), summing to 45 s.", "BoltzTraP2, band interpolation and Boltzmann transport (6 atoms, 4 bands, 749 irreducible k-points): 20 s on 4 vCPUs (AMD EPYC).", "Together these used 14 vCPU-minutes."]}}